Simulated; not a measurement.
{"formula": "Ba2RuIrGa6", "space_group": "Fm-3m", "property": "Bader charges", "method": {"name": "r²SCAN, with Bader's analysis of the density", "program": "our DFT code", "known_error": "In our tests on over 100 crystals, our DFT code's and VASP's mean charges of an element differed by 0.01 e in the median, and by about 0.3 e at most, in perchlorates, where our DFT code's match a calculation with all the electrons."}, "notes": ["A Bader charge is not an oxidation state: in a salt it's usually smaller, and in an alloy it also counts how the atoms share the space.", "Our own script averages the atoms' charges, and gives any maximum of the density on a bond between two like atoms of a non-metal or metalloid to those atoms.", "Electrons between the atoms, as in an electride, count as an atom's unless the density has a maximum there.", "The values leave out spin–orbit coupling."], "values": {"mean_charges_e": {"Ba": 1.04, "Ru": -0.99, "Ir": -1.49, "Ga": 0.06}, "mean_basin_volumes_Å3": {"Ba": 27.7, "Ru": 21.3, "Ir": 25.2, "Ga": 20.8}}, "structure": {"cell": {"a": 9.675}, "sites": [["Ba", "8c", 0.25, 0.25, 0.25], ["Ru", "4a", 0, 0, 0], ["Ir", "4b", 0.5, 0.5, 0.5], ["Ga", "24e", 0.2486, 0, 0]], "relaxed_in": "r²SCAN", "starting_structure": "a calculated one from the Alexandria database"}, "ground_state": {"method": "r²SCAN", "program": "our DFT code", "energy_above_hull_meV_per_atom": 16, "magnetic_order": "none"}, "run_times": {"this_property": ["Our DFT code, r²SCAN single point with Bader charges (10 atoms, 432 k-points): 22 s on 4 vCPUs (AMD EPYC)."]}}